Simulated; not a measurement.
{"formula": "Fe2As", "space_group": "P4/nmm", "property": "relaxed structure and ground state", "method": {"name": "PBE0", "program": "dft", "in_general": "The crystal is relaxed with density functional theory in a plane-wave PAW code, using PBE0, a hybrid functional with a quarter of exact exchange, with spin. DFT starts from a learned potential's guess (PET-MAD or PET-OMat) where that lies near the starting structure, and from the starting structure too where the guess goes far. A few collinear magnetic orders are tried wherever a moment survives, and the relaxation keeps the starting symmetry unless such an order lowers it. All this is at 0 K, for perfectly ordered crystals, without zero-point energy, spin–orbit coupling, a Hubbard U or long-range dispersion forces. Here r²SCAN relaxes each crystal first and searches its magnetic orders. PBE0 then relaxes it again on a coarser k-mesh, and its energy is corrected to the usual mesh by the change that r²SCAN shows between the two. In HSE06, where we tested it, that leaves an error of about 2 meV per atom in an insulator, and up to 20 in a metal. Where both functionals give a crystal no moments and a gap of over 0.15 eV, and r²SCAN shows that the coarser mesh displaces its structure, that is corrected in the same way.", "caveats": ["In a magnetic alloy or element, PBE0 has several states of the d orbitals, and one of lower symmetry may lie below this one. In our tests in HSE06 one did in four of eight such metals, by 0.04 to 0.21 eV per atom. Opposed spins can themselves lower the symmetry and reach such a state, so the difference between the two orders may be off by as much."]}, "notes": ["In a magnetic alloy or element, PBE0 has several states of the d orbitals, and one of lower symmetry may lie below this one. In our tests in HSE06 one did in four of eight such metals, by 0.04 to 0.21 eV per atom. Opposed spins can themselves lower the symmetry and reach such a state, so the difference between the two orders may be off by as much.", "PBE0 began from r²SCAN's result, and ran on a coarser k-mesh. Its energy is corrected to the usual mesh by the change that r²SCAN shows between the two, which in a metal leaves it uncertain by 5 to 20 meV per atom."], "values": {"volume_Å3_per_atom": 14.31, "density_g_per_cm3": 7.22, "formation_energy_eV_per_atom": -0.085, "band_gap_eV": 0.0, "magnetic_order": "ferromagnetic", "net_spin_moment_μB_per_formula_unit": 6.03, "largest_atomic_spin_moment_μB": 3.14}, "structure": {"origin_choice": 2, "cell": {"a": 3.742, "c": 6.129}, "sites": [["Fe", "2a", 0.75, 0.25, 0], ["Fe", "2c", 0.25, 0.25, 0.3063], ["As", "2c", 0.25, 0.25, 0.7136]], "relaxed_in": "PBE0", "starting_structure": "a measured one from the Crystallography Open Database", "before_relaxation": {"space_group": "P4/nmm", "origin_choice": 2, "cell": {"a": 3.627, "c": 5.973}, "sites": [["Fe", "2a", 0.75, 0.25, 0], ["Fe", "2c", 0.25, 0.25, 0.33], ["As", "2c", 0.25, 0.25, 0.735]]}}, "measured": ["Measured at an unlisted temperature: a = 3.627 Å and c = 5.973 Å (Arkiv foer Kemi, Mineralogi och Geologi, B 12, 1, 1935; COD 1011298). Cells that old were often given in kX units, and so may be 0.2% too short. The relaxed volume is 9.2% larger. In the measured cell, the relaxed fractional coordinates put every atom within 0.15 Å of its measured place. One Fe atom's 4 nearest As in the measured crystal lie at a mean of 2.41 Å, and in the relaxed one the same atoms lie at a mean of 2.57 Å. Either the calculation or the measurement may be at fault, since published coordinates are often much less sure than the cell."], "notes_on_the_results": {"notes": ["Relaxed Fe₂As: space group P4/nmm, 6 atoms in the primitive cell, 14.31 Å³ per atom, 7.22 g/cm³", "Neighbours: Fe1 has 4 As at 2.57 Å and 8 Fe at 2.65 Å [FeAs₄ tetrahedron, angles 94 to 118°]. Fe2 has 5 As (1 at 2.50 and 4 at 2.65 Å) and 4 Fe at 2.65 Å. As has 9 Fe (1 at 2.50, 4 at 2.57 and 4 at 2.65 Å).", "DFT ends in this structure both from the starting structure and from a learned potential's guess. Those two relaxations were in r²SCAN, from whose result PBE0 went on.", "Formation energy: −0.085 eV per atom, from ferromagnetic bcc Fe (space group Im-3m) and grey As (space group R-3m).", "Magnetism: undecided, since PBE0 can't rank its best parallel and opposed orders. The results here are for the one that is ferromagnetic, with a net moment of 6.03 μB per formula unit (μ₀M = 1.637 T). The moments within atomic spheres, whose radii are about 0.4 of each atom's shortest bond and so grow with it, are Fe1 3.14, Fe2 3.08 μB. r²SCAN searched the magnetic orders from 16 collinear starts, and its best with opposed spins was then relaxed in PBE0 too. In PBE0 that lies 12.0 meV per Fe above parallel spins, give or take 30 on these k-meshes, which is too little to rank them. In r²SCAN itself, the best order with opposed spins lies 4.5 meV per Fe below parallel spins.", "r²SCAN had relaxed the crystal to 13.98 Å³ per atom.", "Band gap (PBE0): none, so it is a metal. The run keeps the crystal's symmetry, so it would miss a gap that needs orbitals or charges to order."]}, "run_times": {"this_calculation": ["r²SCAN single point, 19 runs: from 4 s (6 atoms, 384 k-points, light settings) to 29 s (6 atoms, 972 k-points, spin-polarised) on 4 vCPUs, summing to 4.3 min.", "r²SCAN single point, 8 runs (spin-polarised): from 9 s (12 atoms, 250 k-points, light settings) to 18 s (24 atoms, 128 k-points, light settings) on 16 vCPUs, summing to 95 s.", "r²SCAN relaxation, 6 runs (spin-polarised): from 13 s (6 atoms, 490 k-points, 8 steps) to 60 s (24 atoms, 128 k-points, 8 steps) on 16 vCPUs, summing to 2.5 min.", "r²SCAN relaxation (6 atoms, 192 k-points, spin-polarised, 6 steps): 18 s on 4 vCPUs (AMD EPYC).", "r²SCAN single point (6 atoms, 384 k-points, spin-polarised, light settings): 10 s on 4 vCPUs (AMD EPYC).", "PBE0 single point, 2 runs (12 atoms, 147 k-points, spin-polarised): 3.2 to 8.7 min each on 32 vCPUs.", "PBE0 single point, 2 runs (6 atoms, 294 k-points, spin-polarised): 2.3 to 4.0 min each on 16 vCPUs (AMD EPYC).", "PBE0 relaxation (12 atoms, 147 k-points, spin-polarised, 8 steps): 14 min on 32 vCPUs (AMD EPYC).", "PBE0 relaxation (6 atoms, 294 k-points, spin-polarised, 9 steps): 29 min on 16 vCPUs (AMD EPYC).", "Together these used 24 vCPU-hours."]}}